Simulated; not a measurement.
{"material": "Bi(0001) on SrO-ended SrTiO₃(001) (cubic perovskite structure)", "family": "metal films on oxides and halides", "design": {"metal": "Bi(0001)", "substrate": "SrTiO3(001):SrO"}, "interface": "Bi(0001) on SrO-ended SrTiO₃(001) (cubic perovskite structure)", "metal_structure": "α-arsenic", "model": "A clean film on a clean face, at 0 K. It is strained to a common cell with at least six of its atoms to a layer, and never to a smaller one or a multiple of that, even where the two lattices match, so it usually meets the face at many different sites. The work of adhesion is the work to part them, or twice the metal's surface energy if that is less. The contact angle follows from it by the Young–Dupré equation.", "method": "r²SCAN+rVV10 with PAW, in the DFT code. The learned potential PET-MAD searched for the face's reconstruction and the film's placing, and DFT relaxed the lowest that it found, with the ceramic's lower half held and the film's outer layers rigid. There is no dipole correction. Each material's crystal, the ceramic's surface energy and the metal's were calculated once beforehand, and aren't among this design's timed runs. The crystals are from the DFT code, and a surface energy whose method isn't given above is from the DFT code.", "check_against_measurements": {"summary": "The work of adhesion was compared with published wetting, mostly read at second hand (Harding 1970, Ogino 1973, Li 1992, Gladkikh 2015, and others). Nearly all is of liquid drops, whose works were divided by 0.78, the median ratio of the liquids' measured tensions to the calculated surface energies. On 46 pairs, changes were 0.73 J/m² off, against 0.84 for predicting none, but changes of substrate alone were no better than predicting none, and Fe, Co and Ni on silica came out about 1 J/m² too low. So the least change is supported only for a change of metal. A single contact angle, fitted to all pairs, does better, at 0.60. Pairs that reacted in the laboratory were left out, though some are allowed here, such as Ti on MgO. The angle was not scored, and the height and the barrier are unchecked. Three pairs that were found later, on Y₂O₃ and BaTiO₃, were missed by 0.4 to 0.6 J/m², and leave those figures nearly as they are. Only 16 of the listed crystals were compared, so the rest are unchecked, as are films of Sb, Bi and compounds.", "properties": {"work of adhesion": {"bar": "missed, with an error in a change of 0.73 J/m² where at most 0.45 was allowed, and 73% of signs right where 80% were needed", "least_change_taken_as_resolved": "0.8 J/m²"}}, "failed": {"a work of adhesion's change between two substrates": "an error in a change of 0.68 J/m², against a bar of 0.45 and 0.60 for predicting no change"}}, "warnings": ["There is no Hubbard U, and no spin unless the metal is a magnet, so electrons that pass to the oxide's cations are poorly described.", "There is no spin–orbit coupling, which weakens the bonds of metallic bismuth, and lowers the conduction edge of a compound of lead or bismuth."], "work_of_adhesion_J_per_m2": 0.34, "work_to_part_J_per_m2": 0.34, "work_to_part_before_sides_relax_J_per_m2": 0.36, "work_to_part_by_PET_MAD_J_per_m2": 0.23, "given_back_as_sides_relax_J_per_m2": {"film": 0.0, "ceramic": 0.01}, "contact_angle_degrees": 84, "metal_surface_energy_J_per_m2": 0.31, "ceramic_surface_energy_mean_of_both_faces_J_per_m2": 1.43, "first_layer_above_highest_ceramic_atom_angstrom": 3.25, "first_layer_to_nearest_ceramic_atom": {"Bi–Sr": {"least_angstrom": 3.54, "mean_angstrom": 3.65, "film_atoms": 6, "film_atoms_near_the_least": 6, "near_means_within_angstrom": 0.35}, "Bi–O": {"least_angstrom": 3.56, "mean_angstrom": 3.8, "film_atoms": 6, "film_atoms_near_the_least": 4, "near_means_within_angstrom": 0.35}, "Bi–Ti": {"least_angstrom": 5.31, "mean_angstrom": 5.51, "film_atoms": 6, "film_atoms_near_the_least": 5, "near_means_within_angstrom": 0.35}}, "in_the_top_angstrom_of_a_cell_of_the_bare_face": "1 O and 1 Sr", "area_angstrom2": 106.3, "film_principal_strains": [0.0432, -0.0403], "angle_as_laid_between_film_shortest_in_plane_bond_and_face_shortest_repeat_degrees": 0.0, "k_mesh": [3, 2, 1], "electron_barrier_with_HSE06_edges_eV": 2.12, "ceramic_HSE06_gap_on_its_mesh_eV": 3.35, "barrier_range_over_the_middle_atoms_eV": 0.16, "barrier_definition": "The bulk's HSE06 conduction edge, lined up on the electrostatic potential at the slab's middle atoms, less the slab's r²SCAN+rVV10 Fermi level. The range is the span of those atoms' line-ups. That span is between single sites of a thin, relaxed slab, and isn't the mean's error. In 173 test designs the innermost atoms alone moved the mean by at most about 0.25 eV.", "crystals": ["Bi is indexed in R-3m, with a = 4.521 Å, c = 12.034 Å, as DFT relaxed it. It started from the Crystallography Open Database's entry 9009658, which PET-MAD relaxed first."], "structure_relaxed_by_PET_MAD": {"cell_angstrom": [[3.897, 7.794, 0.0], [-11.691, 3.897, 0.0], [0.0, 0.0, 34.043]], "elements": ["Sr", "Sr", "Sr", "Sr", "Sr", "Sr", "Sr", "O", "O", "O", "O", "O", "O", "O", "Ti", "Ti", "Ti", "Ti", "Ti", "Ti", "Ti", "O", "O", "O", "O", "O", "O", "O", "O", "O", "O", "O", "O", "O", "O", "Sr", "Sr", "Sr", "Sr", "Sr", "Sr", "Sr", "O", "O", "O", "O", "O", "O", "O", "Ti", "Ti", "Ti", "Ti", "Ti", "Ti", "Ti", "O", "O", "O", "O", "O", "O", "O", "O", "O", "O", "O", "O", "O", "O", "Sr", "Sr", "Sr", "Sr", "Sr", "Sr", "Sr", "O", "O", "O", "O", "O", "O", "O", "Ti", "Ti", "Ti", "Ti", "Ti", "Ti", "Ti", "O", "O", "O", "O", "O", "O", "O", "O", "O", "O", "O", "O", "O", "O", "Bi", "Bi", "Bi", "Bi", "Bi", "Bi", "Bi", "Bi", "Bi", "Bi", "Bi", "Bi", "Bi", "Bi", "Bi", "Bi", "Bi", "Bi", "Bi", "Bi", "Bi", "Bi", "Bi", "Bi", "Bi", "Bi", "Bi", "Bi", "Bi", "Bi", "Bi", "Bi", "Bi", "Bi", "Bi", "Bi"], "positions_angstrom": [[-7.808, 3.891, 15.108], [-7.808, 7.789, 15.104], [-3.913, 3.89, 15.11], [-3.906, 7.79, 15.096], [-7.811, 11.686, 15.111], [-0.014, 3.894, 15.11], [-0.008, 7.79, 15.099], [-5.84, 1.942, 15.237], [-5.849, 5.847, 15.239], [-1.948, 1.94, 15.242], [-1.946, 5.849, 15.24], [-5.835, 9.74, 15.242], [-9.739, 5.844, 15.24], [1.952, 5.846, 15.241], [-1.961, 9.74, 13.367], [-5.859, 5.843, 13.372], [-1.96, 1.945, 13.37], [-1.96, 5.841, 13.372], [-5.859, 9.741, 13.373], [-9.754, 5.842, 13.373], [1.937, 5.842, 13.372], [-3.897, 9.745, 13.3], [-7.796, 5.839, 13.302], [-3.896, 1.948, 13.304], [-3.898, 5.841, 13.306], [-7.794, 9.741, 13.308], [-0.0, 1.946, 13.306], [0.0, 5.84, 13.304], [-5.847, 3.896, 13.308], [-5.846, 7.792, 13.302], [-1.947, 3.894, 13.31], [-1.951, 7.792, 13.297], [-9.745, 3.896, 13.309], [-9.743, 7.792, 13.305], [1.947, 7.791, 13.302], [-7.8, 3.895, 11.306], [-7.797, 7.79, 11.308], [-3.902, 3.897, 11.309], [-3.902, 7.792, 11.306], [-0.004, -0.002, 11.307], [-0.003, 3.894, 11.307], [-0.005, 7.791, 11.306], [-5.844, 1.949, 11.319], [-5.846, 5.844, 11.319], [-1.948, 1.948, 11.321], [-1.949, 5.843, 11.319], [-5.847, 9.744, 11.32], [-9.743, 5.843, 11.32], [1.95, 5.844, 11.32], [-5.846, 1.949, 9.406], [-5.846, 5.846, 9.406], [-1.949, 1.949, 9.406], [-1.949, 5.846, 9.406], [-5.846, 9.743, 9.406], [-9.743, 5.846, 9.406], [1.948, 5.846, 9.406], [-3.897, 9.743, 9.406], [-7.794, 5.846, 9.406], [-3.897, 1.949, 9.406], [-3.897, 5.846, 9.406], [-7.794, 9.743, 9.406], [0.0, 1.949, 9.406], [0.0, 5.846, 9.406], [-5.846, 3.897, 9.406], [-5.846, 7.794, 9.406], [-1.949, 3.897, 9.406], [-1.949, 7.794, 9.406], [-9.743, 3.897, 9.406], [1.948, 3.897, 9.406], [1.948, 7.794, 9.406], [-7.781, 3.912, 7.338], [-7.781, 7.809, 7.338], [-3.884, 3.912, 7.338], [-3.884, 7.809, 7.338], [-11.678, 3.912, 7.338], [0.014, 3.912, 7.338], [0.014, 7.809, 7.338], [-1.96, 9.734, 7.431], [-5.857, 5.836, 7.431], [-1.96, 1.939, 7.431], [-1.96, 5.836, 7.431], [-5.857, 9.734, 7.431], [-9.754, 5.836, 7.431], [1.937, 5.836, 7.431], [-5.798, 1.997, 5.595], [-5.798, 5.894, 5.595], [-1.901, 1.997, 5.595], [-1.901, 5.894, 5.595], [-5.798, 9.791, 5.595], [-9.695, 5.894, 5.595], [1.996, 5.894, 5.595], [-3.943, 9.705, 5.501], [-7.84, 5.808, 5.501], [-3.943, 1.911, 5.501], [-3.943, 5.808, 5.501], [-7.84, 9.705, 5.501], [-0.046, 1.911, 5.501], [-0.046, 5.808, 5.501], [-5.888, 3.857, 5.5], [-5.888, 7.754, 5.5], [-1.991, 3.857, 5.5], [-1.991, 7.754, 5.5], [-9.785, 3.857, 5.5], [1.906, 3.857, 5.5], [1.906, 7.754, 5.5], [0.543, 7.582, 18.754], [2.476, 11.46, 18.709], [-2.058, 11.442, 18.697], [-6.605, 11.46, 18.72], [-0.115, 15.381, 18.773], [-4.666, 15.378, 18.737], [2.775, 8.888, 20.315], [4.685, 12.774, 20.309], [0.145, 12.764, 20.301], [-4.376, 12.775, 20.287], [-1.779, 8.888, 20.34], [-2.454, 16.68, 20.335], [3.227, 6.198, 22.919], [5.175, 10.095, 22.919], [0.629, 10.095, 22.919], [-3.918, 10.095, 22.919], [2.577, 13.992, 22.919], [-1.969, 13.992, 22.919], [0.845, 7.497, 24.531], [2.794, 11.394, 24.531], [-1.753, 11.394, 24.531], [-6.299, 11.394, 24.531], [0.196, 15.292, 24.531], [-4.351, 15.292, 24.531], [3.01, 8.796, 26.93], [4.959, 12.694, 26.93], [0.412, 12.694, 26.93], [-4.134, 12.694, 26.93], [-1.536, 8.796, 26.93], [-2.186, 16.59, 26.93], [3.227, 6.198, 28.543], [5.175, 10.095, 28.543], [0.629, 10.095, 28.543], [-3.918, 10.095, 28.543], [2.577, 13.992, 28.543], [-1.969, 13.992, 28.543]]}, "structure_relaxed_by_DFT": {"cell_angstrom": [[3.897, 7.794, 0.0], [-11.691, 3.897, 0.0], [0.0, 0.0, 34.043]], "elements": ["Sr", "Sr", "Sr", "Sr", "Sr", "Sr", "Sr", "O", "O", "O", "O", "O", "O", "O", "Ti", "Ti", "Ti", "Ti", "Ti", "Ti", "Ti", "O", "O", "O", "O", "O", "O", "O", "O", "O", "O", "O", "O", "O", "O", "Sr", "Sr", "Sr", "Sr", "Sr", "Sr", "Sr", "O", "O", "O", "O", "O", "O", "O", "Ti", "Ti", "Ti", "Ti", "Ti", "Ti", "Ti", "O", "O", "O", "O", "O", "O", "O", "O", "O", "O", "O", "O", "O", "O", "Sr", "Sr", "Sr", "Sr", "Sr", "Sr", "Sr", "O", "O", "O", "O", "O", "O", "O", "Ti", "Ti", "Ti", "Ti", "Ti", "Ti", "Ti", "O", "O", "O", "O", "O", "O", "O", "O", "O", "O", "O", "O", "O", "O", "Bi", "Bi", "Bi", "Bi", "Bi", "Bi", "Bi", "Bi", "Bi", "Bi", "Bi", "Bi", "Bi", "Bi", "Bi", "Bi", "Bi", "Bi", "Bi", "Bi", "Bi", "Bi", "Bi", "Bi", "Bi", "Bi", "Bi", "Bi", "Bi", "Bi", "Bi", "Bi", "Bi", "Bi", "Bi", "Bi"], "positions_angstrom": [[-7.806, 3.912, 15.066], [-7.781, 7.81, 15.04], [-3.891, 3.914, 15.068], [-3.896, 7.809, 15.032], [-7.814, 11.706, 15.052], [0.017, 3.915, 15.054], [-0.013, 7.808, 15.037], [-5.845, 1.946, 15.237], [-5.849, 5.847, 15.236], [-1.954, 1.948, 15.238], [-1.949, 5.847, 15.232], [-5.84, 9.743, 15.233], [-9.749, 5.847, 15.238], [1.952, 5.846, 15.231], [-1.95, 9.758, 13.344], [-5.847, 5.851, 13.348], [-1.95, 1.962, 13.346], [-1.949, 5.852, 13.345], [-5.846, 9.756, 13.343], [-9.744, 5.854, 13.348], [1.948, 5.856, 13.343], [-3.897, 9.756, 13.283], [-7.796, 5.847, 13.288], [-3.898, 1.96, 13.286], [-3.898, 5.846, 13.286], [-7.793, 9.752, 13.283], [-0.002, 1.956, 13.288], [0.0, 5.849, 13.283], [-5.847, 3.902, 13.291], [-5.845, 7.798, 13.28], [-1.948, 3.901, 13.288], [-1.95, 7.799, 13.28], [-9.746, 3.903, 13.288], [-9.74, 7.798, 13.283], [1.945, 7.8, 13.283], [-7.795, 3.902, 11.289], [-7.794, 7.796, 11.288], [-3.897, 3.901, 11.289], [-3.898, 7.797, 11.287], [-0.001, 0.004, 11.288], [0.0, 3.9, 11.288], [-0.001, 7.798, 11.287], [-5.845, 1.952, 11.319], [-5.848, 5.844, 11.319], [-1.95, 1.951, 11.319], [-1.95, 5.845, 11.318], [-5.845, 9.746, 11.318], [-9.744, 5.846, 11.319], [1.949, 5.847, 11.317], [-5.846, 1.949, 9.406], [-5.846, 5.846, 9.406], [-1.949, 1.949, 9.406], [-1.949, 5.846, 9.406], [-5.846, 9.743, 9.406], [-9.743, 5.846, 9.406], [1.948, 5.846, 9.406], [-3.897, 9.743, 9.406], [-7.794, 5.846, 9.406], [-3.897, 1.949, 9.406], [-3.897, 5.846, 9.406], [-7.794, 9.743, 9.406], [0.0, 1.949, 9.406], [0.0, 5.846, 9.406], [-5.846, 3.897, 9.406], [-5.846, 7.794, 9.406], [-1.949, 3.897, 9.406], [-1.949, 7.794, 9.406], [-9.743, 3.897, 9.406], [1.948, 3.897, 9.406], [1.948, 7.794, 9.406], [-7.781, 3.912, 7.338], [-7.781, 7.809, 7.338], [-3.884, 3.912, 7.338], [-3.884, 7.809, 7.338], [-11.678, 3.912, 7.338], [0.014, 3.912, 7.338], [0.014, 7.809, 7.338], [-1.96, 9.734, 7.431], [-5.857, 5.836, 7.431], [-1.96, 1.939, 7.431], [-1.96, 5.836, 7.431], [-5.857, 9.734, 7.431], [-9.754, 5.836, 7.431], [1.937, 5.836, 7.431], [-5.798, 1.997, 5.595], [-5.798, 5.894, 5.595], [-1.901, 1.997, 5.595], [-1.901, 5.894, 5.595], [-5.798, 9.791, 5.595], [-9.695, 5.894, 5.595], [1.996, 5.894, 5.595], [-3.943, 9.705, 5.501], [-7.84, 5.808, 5.501], [-3.943, 1.911, 5.501], [-3.943, 5.808, 5.501], [-7.84, 9.705, 5.501], [-0.046, 1.911, 5.501], [-0.046, 5.808, 5.501], [-5.888, 3.857, 5.5], [-5.888, 7.754, 5.5], [-1.991, 3.857, 5.5], [-1.991, 7.754, 5.5], [-9.785, 3.857, 5.5], [1.906, 3.857, 5.5], [1.906, 7.754, 5.5], [0.607, 7.475, 18.534], [2.519, 11.36, 18.448], [-2.001, 11.343, 18.416], [-6.529, 11.348, 18.466], [-0.071, 15.289, 18.558], [-4.633, 15.285, 18.522], [2.848, 8.797, 20.08], [4.717, 12.67, 20.102], [0.196, 12.659, 20.066], [-4.31, 12.671, 20.057], [-1.722, 8.81, 20.106], [-2.409, 16.592, 20.125], [3.202, 6.196, 22.563], [5.15, 10.093, 22.563], [0.604, 10.093, 22.563], [-3.943, 10.093, 22.563], [2.552, 13.99, 22.563], [-1.994, 13.99, 22.563], [0.82, 7.495, 24.176], [2.769, 11.392, 24.176], [-1.778, 11.392, 24.176], [-6.324, 11.392, 24.176], [0.171, 15.289, 24.176], [-4.376, 15.289, 24.176], [2.985, 8.794, 26.574], [4.934, 12.691, 26.574], [0.387, 12.691, 26.574], [-4.159, 12.691, 26.574], [-1.561, 8.794, 26.574], [-2.211, 16.588, 26.574], [3.202, 6.196, 28.187], [5.15, 10.093, 28.187], [0.604, 10.093, 28.187], [-3.943, 10.093, 28.187], [2.552, 13.99, 28.187], [-1.994, 13.99, 28.187]]}, "run_times": ["search of a film's placings with PET-MAD (141 atoms): 143 s on 16 vCPUs (AMD EPYC).", "r²SCAN+rVV10 relaxation of a slab, 5 runs (36 to 141 atoms): 36 to 261 s each on 16 vCPUs (AMD EPYC, Intel Xeon).", "r²SCAN+rVV10 relaxation of a joined cell (141 atoms): 476 s on 16 vCPUs (AMD EPYC).", "r²SCAN+rVV10 relaxation of a bare slab, 2 runs (105 atoms): 117 to 136 s each on 16 vCPUs (AMD EPYC).", "r²SCAN+rVV10 relaxation of a bare film in the DFT code, 2 runs (36 atoms): 62 to 198 s each on 16 vCPUs (AMD EPYC, Intel Xeon).", "r²SCAN+rVV10 single point of a crystal (5 atoms): 5 s on 16 vCPUs (Intel Xeon).", "HSE06 single point of a crystal (5 atoms): 11 s on 16 vCPUs (Intel Xeon).", "r²SCAN+rVV10 single point of a joined cell (141 atoms): 109 s on 16 vCPUs (AMD EPYC)."]}